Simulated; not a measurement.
{"formula": "UCoGa5", "space_group": "P4/mmm", "property": "altermagnetism and spin splitting", "method": {"name": "r²SCAN", "program": "dft", "known_error": "Its classing of a given order agreed with a second analysis for all 137 antiferromagnets in our tests, so it is as sure as the calculated order and structure."}, "notes": ["The values leave out spin–orbit coupling.", "The remaining notes are on the crystal's structure and ground state.", "A partly filled 5f shell has several states in r²SCAN, and a calculation can end in one that is up to 0.1 eV per atom above the lowest, with another gap and another ranking of the magnetic orders. In our tests, r²SCAN's volumes for metals with moments on uranium ran from 4% too small to 7% too large.", "The moments on uranium are the spins alone, without the orbital moment, which opposes the spin and is usually as large or larger. The real moments on uranium, and their order, may be quite different, and in many such metals they vanish.", "DFT can miss strong correlation in the 5f bands of uranium, so the real states at the Fermi level may be quite different.", "r²SCAN can give a metal moments that are too large, or that the real one lacks, and can choose the wrong order."], "structure": {"cell": {"a": 4.211, "c": 6.772}, "sites": [["U", "1a", 0, 0, 0], ["Co", "1b", 0, 0, 0.5], ["Ga", "1c", 0.5, 0.5, 0], ["Ga", "4i", 0, 0.5, 0.3108]], "relaxed_in": "r²SCAN", "starting_structure": "a measured one from the Crystallography Open Database"}, "values": {"is_altermagnet": false, "largest_spin_moment_within_a_sphere_μB": 2.16}, "ground_state": {"method": "r²SCAN", "program": "dft", "energy_above_hull_meV_per_atom": 0, "magnetic_order": "antiferromagnetic"}, "notes_on_the_results": {"notes": ["In the calculated order, spins are parallel out to 3.39 Å, and opposed in all of the Co–Co pairs at 4.21 Å and in all of the U–U pairs at 4.21 Å. The real crystal's pattern can be another.", "It isn't an altermagnet, since a translation takes one spin's atoms to the other's, which makes the two spins' bands the same at every k-point. None of the orders that were searched is one."]}}